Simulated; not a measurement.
{"formula": "Mn4SnO8", "space_group": "C2/m", "property": "altermagnetism and spin splitting", "method": {"name": "r²SCAN+U (U = 1.7 eV on Mn)", "program": "dft", "known_error": "Its classing of a given order agreed with a second analysis for all 137 antiferromagnets in our tests, so it is as sure as the calculated order and structure."}, "notes": ["These values belong to the calculated collinear order, which may well not be the real one, and another order would have others.", "The values leave out spin–orbit coupling.", "The remaining notes are on the crystal's structure and ground state.", "In our tests on oxides, the gap in r²SCAN with a U missed measured ones by 0.5 eV on average, and was about as often too wide as too narrow.", "r²SCAN+U can choose the wrong magnetic order, or give one to a crystal that really has none."], "caution": "The crystal's structure or ground state is in some doubt; see the notes after the results.", "structure": {"cell": {"a": 10.165, "b": 5.627, "c": 5.558, "beta": 91.45}, "sites": [["Mn", "4g", 0, 0.2591, 0], ["Mn", "4i", 0.283, 0, 0.443], ["Sn", "2c", 0, 0, 0.5], ["O", "4i", -0.0836, 0, 0.1664], ["O", "4i", 0.5901, 0, 0.84], ["O", "8j", 0.1425, 0.233, 0.3773]], "relaxed_in": "r²SCAN+U (U = 1.7 eV on Mn)", "starting_structure": "a calculated one from the Alexandria database"}, "values": {"is_altermagnet": false, "largest_spin_moment_within_a_sphere_μB": 3.37}, "ground_state": {"method": "r²SCAN+U", "program": "dft", "energy_above_hull_meV_per_atom": 92, "magnetic_order": "antiferromagnetic"}, "notes_on_the_results": {"notes": ["In the calculated order, spins are opposed in all of the Mn1–Mn1 pairs at 2.71 Å and in all at 2.92 Å. An element's sites are numbered as they come in the structure. The real crystal's pattern can be another.", "It isn't an altermagnet, since an inversion takes one spin's atoms to the other's, which makes the two spins' bands the same at every k-point. None of the orders that were searched is one.", "The remaining notes are on the crystal's structure and ground state.", "The crystal's relaxation moved far from the starting structure.", "In its magnetic order, a distortion strains the crystal by up to 0.2%, which is averaged out in the structure that is given."]}}